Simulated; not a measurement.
{"formula": "Fe2Ni3Pt2", "space_group": "C2/m", "property": "magnetic moments under pressure", "method": {"name": "r²SCAN, from cells of slightly less and more volume with the shape and atoms relaxed, at 0 K", "program": "dft", "known_error": "In our tests of r²SCAN on three strongly magnetic metals, the net moment's fall with pressure was within 12% of the measured one in two of them, but three times too small in YFe₂, and in 29 crystals whose d ln m/d ln V was 1 or more, another meta-GGA found no magnetic order in half, and typically differed by a factor of two in the rest."}, "notes": ["The values leave out spin–orbit coupling.", "The remaining notes are on the crystal's structure and ground state.", "r²SCAN puts the magnetic metals Cr, Fe and Co too low in energy beside many of their compounds, so one that has been made can seem unstable, most of all where that element is among its competing phases.", "r²SCAN can give a metal moments that are too large, or that the real one lacks, and can choose the wrong order."], "structure": {"cell": {"a": 8.304, "b": 3.643, "c": 5.831, "beta": 97.46}, "sites": [["Fe", "4i", 0.1418, 0, 0.4157], ["Ni", "2a", 0, 0, 0], ["Ni", "4i", 0.2894, 0, 0.8578], ["Pt", "4i", 0.4241, 0, 0.2785]], "relaxed_in": "r²SCAN", "starting_structure": "a calculated one from the Alexandria database"}, "values": {"log_moment_slope_with_log_volume": 0.57, "hydrostatic_bulk_modulus_GPa": 211}, "ground_state": {"method": "r²SCAN", "program": "dft", "energy_above_hull_meV_per_atom": 76, "magnetic_order": "ferromagnetic"}, "notes_on_the_results": {"notes": ["With 2% less and more volume (steps of 0.02 in ln V), and the shape and atoms relaxed, in the same magnetic order, the pressure changes by +4.42 and −4.01 GPa, which is a bulk modulus of 211 GPa. Each 1% of volume changes a by 0.35%, b by 0.34% and c by 0.30%, and the angles too.", "The integral of the spin density's size, which is 1.48 μB per atom, changes by −1.16% when squeezed and by +1.12% when stretched, so d ln m/d ln V is 0.57. The net moment changes by −0.090 and +0.085 μB per formula unit."]}, "run_times": {"this_property": ["r²SCAN relaxation in a fixed cell, 7 runs (7 atoms, 980 k-points, spin-polarised): from 30 s (5 steps) to 75 s (4 steps) on 16 vCPUs, summing to 6.5 min."]}}